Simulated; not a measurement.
{"material": "Cu(001) on LaOBr(001) (matlockite structure)", "family": "metal films on oxides and halides", "design": {"metal": "Cu(001)", "substrate": "LaOBr(001)"}, "interface": "Cu(001) on LaOBr(001) (matlockite structure)", "metal_structure": "fcc", "model": "A clean film on a clean face, at 0 K. It is strained to a common cell with at least six of its atoms to a layer, and never to a smaller one or a multiple of that, even where the two lattices match, so it usually meets the face at many different sites. The work of adhesion is the work to part them, or twice the metal's surface energy if that is less. The contact angle follows from it by the Young–Dupré equation.", "method": "r²SCAN+rVV10 with PAW at 450 eV, in the DFT code. The learned potential PET-MAD searched for the face's reconstruction and the film's placing, and DFT relaxed the lowest that it found, with the ceramic's lower half held and the film's outer layers rigid. There is no dipole correction. Each material's crystal and surface energy, and an insulator's band edges, were calculated once beforehand, and aren't among this design's timed runs.", "check_against_measurements": {"summary": "The work of adhesion was compared with published wetting, mostly read at second hand (Harding 1970, Ogino 1973, Li 1992, Gladkikh 2015, and others). Nearly all is of liquid drops, whose works were divided by 0.78, the median ratio of the liquids' measured tensions to the calculated surface energies. On 46 pairs, changes were 0.73 J/m² off, against 0.84 for predicting none, but changes of substrate alone were no better than predicting none, and Fe, Co and Ni on silica came out about 1 J/m² too low. So the least change is supported only for a change of metal. A single contact angle, fitted to all pairs, does better, at 0.60. Pairs that reacted in the laboratory were left out, though some are allowed here, such as Ti on MgO. The angle was not scored, and the height and the barrier are unchecked. Three pairs that were found later, on Y₂O₃ and BaTiO₃, were missed by 0.4 to 0.6 J/m², and leave those figures nearly as they are. Only 16 of the listed crystals were compared, so the rest are unchecked, as are films of Sb, Bi and compounds.", "properties": {"work of adhesion": {"bar": "missed, with an error in a change of 0.73 J/m² where at most 0.45 was allowed, and 73% of signs right where 80% were needed", "least_change_taken_as_resolved": "0.8 J/m²"}}, "failed": {"a work of adhesion's change between two substrates": "an error in a change of 0.68 J/m², against a bar of 0.45 and 0.60 for predicting no change"}}, "work_of_adhesion_J_per_m2": 0.44, "work_to_part_J_per_m2": 0.44, "work_to_part_before_sides_relax_J_per_m2": 0.45, "work_to_part_by_PET_MAD_J_per_m2": 0.25, "given_back_as_sides_relax_J_per_m2": {"film": 0.01, "ceramic": 0.01}, "contact_angle_degrees": 142, "metal_surface_energy_J_per_m2": 2.02, "ceramic_surface_energy_mean_of_both_faces_J_per_m2": 0.23, "first_layer_above_highest_ceramic_atom_angstrom": 2.68, "first_layer_to_nearest_ceramic_atom": {"Cu–Br": {"least_angstrom": 2.71, "mean_angstrom": 3.16, "film_atoms": 13, "film_atoms_near_the_least": 4, "near_means_within_angstrom": 0.35}, "Cu–La": {"least_angstrom": 4.26, "mean_angstrom": 4.54, "film_atoms": 13, "film_atoms_near_the_least": 9, "near_means_within_angstrom": 0.35}, "Cu–O": {"least_angstrom": 5.44, "mean_angstrom": 5.54, "film_atoms": 13, "film_atoms_near_the_least": 13, "near_means_within_angstrom": 0.35}}, "in_the_top_angstrom_of_a_cell_of_the_bare_face": "1 Br", "area_angstrom2": 85.8, "film_principal_strains": [0.0205, 0.0205], "angle_as_laid_between_film_shortest_in_plane_bond_and_face_shortest_repeat_degrees": 29.7, "k_mesh": [3, 3, 1], "electron_barrier_with_HSE06_edges_eV": 1.25, "ceramic_HSE06_gap_on_its_mesh_eV": 5.18, "barrier_range_over_the_middle_atoms_eV": 0.1, "barrier_definition": "The bulk's HSE06 conduction edge, lined up on the electrostatic potential at the slab's middle atoms, less the slab's r²SCAN+rVV10 Fermi level. The range is the span of those atoms' line-ups. That span is between single sites of a thin, relaxed slab, and isn't the mean's error. In 173 test designs the innermost atoms alone moved the mean by at most about 0.25 eV.", "bulk_HSE06_and_r2SCAN_edges_seconds_on_16_CPUs": 27, "crystals": ["LaOBr is indexed in P4/nmm, with a = 4.143 Å, c = 7.410 Å, as DFT relaxed it. It started from the Crystallography Open Database's entry 1530049, which PET-MAD relaxed first."], "structure_relaxed_by_PET_MAD": {"cell_angstrom": [[4.143, 8.287, 0.0], [-8.287, 4.143, 0.0], [0.0, 0.0, 31.931]], "elements": ["Br", "Br", "Br", "Br", "Br", "La", "La", "La", "La", "La", "O", "O", "O", "O", "O", "O", "O", "O", "O", "O", "La", "La", "La", "La", "La", "Br", "Br", "Br", "Br", "Br", "Br", "Br", "Br", "Br", "Br", "La", "La", "La", "La", "La", "O", "O", "O", "O", "O", "O", "O", "O", "O", "O", "La", "La", "La", "La", "La", "Br", "Br", "Br", "Br", "Br", "Cu", "Cu", "Cu", "Cu", "Cu", "Cu", "Cu", "Cu", "Cu", "Cu", "Cu", "Cu", "Cu", "Cu", "Cu", "Cu", "Cu", "Cu", "Cu", "Cu", "Cu", "Cu", "Cu", "Cu", "Cu", "Cu", "Cu", "Cu", "Cu", "Cu", "Cu", "Cu", "Cu", "Cu", "Cu", "Cu", "Cu", "Cu", "Cu", "Cu", "Cu", "Cu", "Cu", "Cu", "Cu", "Cu", "Cu", "Cu", "Cu", "Cu", "Cu", "Cu"], "positions_angstrom": [[-2.073, 4.141, 5.5], [-2.073, 8.285, 5.5], [-6.217, 4.141, 5.5], [2.07, 4.141, 5.5], [2.07, 8.285, 5.5], [-4.145, 6.213, 7.087], [-4.145, 10.357, 7.087], [-0.002, 2.07, 7.087], [-0.002, 6.213, 7.087], [-0.002, 10.357, 7.087], [-4.146, 4.142, 8.278], [-4.146, 8.285, 8.278], [4.141, 8.285, 8.278], [-0.002, 4.142, 8.278], [-0.002, 8.285, 8.278], [-2.074, 6.214, 8.278], [-2.074, 10.357, 8.278], [-6.217, 6.214, 8.278], [2.07, 6.214, 8.278], [-2.074, 2.07, 8.278], [-2.074, 4.142, 9.472], [-2.074, 8.285, 9.472], [-6.217, 4.142, 9.472], [2.07, 4.142, 9.472], [2.07, 8.285, 9.472], [-4.143, 6.215, 10.97], [-4.143, 10.359, 10.97], [0.0, 2.072, 10.97], [0.0, 6.215, 10.97], [-4.143, 2.072, 10.97], [-2.073, 4.144, 13.086], [-2.069, 8.29, 13.086], [-6.218, 4.145, 13.088], [2.074, 4.141, 13.087], [2.072, 8.285, 13.088], [-4.145, 6.217, 14.531], [-4.14, 10.36, 14.542], [0.002, 2.07, 14.534], [0.003, 6.218, 14.53], [-0.003, 10.36, 14.532], [-4.146, 4.15, 15.777], [-4.138, 8.284, 15.774], [4.148, 8.291, 15.789], [0.009, 4.142, 15.767], [0.004, 8.29, 15.795], [-2.065, 6.22, 15.769], [-2.063, 10.362, 15.785], [-6.213, 6.213, 15.799], [2.074, 6.216, 15.777], [-2.074, 2.067, 15.769], [-2.068, 4.147, 16.92], [-2.07, 8.288, 16.941], [-6.213, 4.146, 16.949], [2.076, 4.146, 16.937], [2.071, 8.288, 16.94], [-4.083, 6.234, 18.578], [-4.127, 10.324, 18.535], [-0.087, 2.093, 18.577], [0.005, 6.157, 18.561], [0.016, 10.434, 18.587], [-8.498, 15.477, 21.115], [-9.794, 17.7, 21.19], [-3.697, 12.288, 21.216], [-4.971, 14.537, 21.116], [-6.265, 16.754, 21.197], [-7.55, 18.991, 21.103], [-8.84, 21.24, 21.191], [-2.734, 15.822, 21.197], [-4.042, 18.053, 21.114], [-5.332, 20.287, 21.203], [-10.743, 14.195, 21.202], [-1.795, 19.338, 21.215], [-7.212, 13.231, 21.176], [-8.966, 13.742, 22.879], [-10.226, 15.957, 22.872], [-4.196, 10.547, 22.904], [-5.466, 12.806, 22.872], [-6.736, 15.007, 22.861], [-8.017, 17.233, 22.862], [-9.282, 19.465, 22.874], [-3.242, 14.066, 22.884], [-4.512, 16.293, 22.864], [-5.799, 18.513, 22.865], [-7.077, 20.724, 22.87], [-2.303, 17.568, 22.874], [-3.568, 19.786, 22.88], [-8.497, 15.49, 24.65], [-9.772, 17.721, 24.65], [-3.716, 12.303, 24.65], [-4.991, 14.534, 24.65], [-6.266, 16.765, 24.65], [-7.541, 18.996, 24.65], [-8.816, 21.227, 24.65], [-2.76, 15.809, 24.65], [-4.035, 18.04, 24.65], [-5.31, 20.271, 24.65], [-10.728, 14.215, 24.65], [-1.804, 19.315, 24.65], [-7.222, 13.259, 24.65], [-8.975, 13.737, 26.431], [-10.25, 15.968, 26.431], [-4.194, 10.55, 26.431], [-5.469, 12.781, 26.431], [-6.744, 15.012, 26.431], [-8.019, 17.243, 26.431], [-9.294, 19.474, 26.431], [-3.238, 14.056, 26.431], [-4.513, 16.287, 26.431], [-5.788, 18.518, 26.431], [-7.062, 20.749, 26.431], [-2.282, 17.562, 26.431], [-3.557, 19.793, 26.431]]}, "structure_relaxed_by_DFT": {"cell_angstrom": [[4.143, 8.287, 0.0], [-8.287, 4.143, 0.0], [0.0, 0.0, 31.931]], "elements": ["Br", "Br", "Br", "Br", "Br", "La", "La", "La", "La", "La", "O", "O", "O", "O", "O", "O", "O", "O", "O", "O", "La", "La", "La", "La", "La", "Br", "Br", "Br", "Br", "Br", "Br", "Br", "Br", "Br", "Br", "La", "La", "La", "La", "La", "O", "O", "O", "O", "O", "O", "O", "O", "O", "O", "La", "La", "La", "La", "La", "Br", "Br", "Br", "Br", "Br", "Cu", "Cu", "Cu", "Cu", "Cu", "Cu", "Cu", "Cu", "Cu", "Cu", "Cu", "Cu", "Cu", "Cu", "Cu", "Cu", "Cu", "Cu", "Cu", "Cu", "Cu", "Cu", "Cu", "Cu", "Cu", "Cu", "Cu", "Cu", "Cu", "Cu", "Cu", "Cu", "Cu", "Cu", "Cu", "Cu", "Cu", "Cu", "Cu", "Cu", "Cu", "Cu", "Cu", "Cu", "Cu", "Cu", "Cu", "Cu", "Cu", "Cu", "Cu", "Cu"], "positions_angstrom": [[-2.073, 4.141, 5.5], [-2.073, 8.285, 5.5], [-6.217, 4.141, 5.5], [2.07, 4.141, 5.5], [2.07, 8.285, 5.5], [-4.145, 6.213, 7.087], [-4.145, 10.357, 7.087], [-0.002, 2.07, 7.087], [-0.002, 6.213, 7.087], [-0.002, 10.357, 7.087], [-4.146, 4.142, 8.278], [-4.146, 8.285, 8.278], [4.141, 8.285, 8.278], [-0.002, 4.142, 8.278], [-0.002, 8.285, 8.278], [-2.074, 6.214, 8.278], [-2.074, 10.357, 8.278], [-6.217, 6.214, 8.278], [2.07, 6.214, 8.278], [-2.074, 2.07, 8.278], [-2.074, 4.142, 9.472], [-2.074, 8.285, 9.472], [-6.217, 4.142, 9.472], [2.07, 4.142, 9.472], [2.07, 8.285, 9.472], [-4.143, 6.215, 10.97], [-4.143, 10.359, 10.97], [0.0, 2.072, 10.97], [0.0, 6.215, 10.97], [-4.143, 2.072, 10.97], [-2.072, 4.143, 13.058], [-2.071, 8.288, 13.059], [-6.216, 4.143, 13.06], [2.074, 4.143, 13.059], [2.073, 8.286, 13.06], [-4.144, 6.214, 14.556], [-4.142, 10.359, 14.562], [0.003, 2.07, 14.558], [0.001, 6.216, 14.555], [0.0, 10.357, 14.558], [-4.146, 4.144, 15.755], [-4.144, 8.284, 15.755], [4.146, 8.288, 15.764], [0.004, 4.143, 15.75], [0.001, 8.286, 15.766], [-2.07, 6.217, 15.751], [-2.069, 10.358, 15.761], [-6.214, 6.213, 15.769], [2.072, 6.216, 15.759], [-2.071, 2.068, 15.751], [-2.07, 4.143, 16.942], [-2.074, 8.284, 16.951], [-6.211, 4.139, 16.957], [2.072, 4.146, 16.951], [2.075, 8.288, 16.953], [-4.119, 6.215, 18.488], [-4.139, 10.337, 18.48], [-0.024, 2.091, 18.487], [-0.006, 6.193, 18.484], [0.015, 10.38, 18.488], [-8.506, 15.496, 21.136], [-9.793, 17.7, 21.183], [-3.7, 12.296, 21.191], [-4.997, 14.531, 21.132], [-6.268, 16.756, 21.195], [-7.534, 19.0, 21.126], [-8.839, 21.229, 21.176], [-2.739, 15.818, 21.188], [-4.034, 18.032, 21.121], [-5.33, 20.288, 21.189], [-10.733, 14.201, 21.182], [-1.801, 19.339, 21.188], [-7.211, 13.234, 21.178], [-8.969, 13.738, 22.865], [-10.244, 15.958, 22.855], [-4.198, 10.545, 22.879], [-5.464, 12.789, 22.855], [-6.747, 15.008, 22.852], [-8.018, 17.243, 22.855], [-9.289, 19.464, 22.86], [-3.243, 14.063, 22.867], [-4.513, 16.286, 22.852], [-5.789, 18.514, 22.852], [-7.075, 20.74, 22.853], [-2.292, 17.569, 22.854], [-3.569, 19.785, 22.862], [-8.499, 15.488, 24.614], [-9.774, 17.719, 24.614], [-3.718, 12.3, 24.614], [-4.993, 14.532, 24.614], [-6.268, 16.763, 24.614], [-7.542, 18.994, 24.614], [-8.817, 21.225, 24.614], [-2.762, 15.806, 24.614], [-4.036, 18.038, 24.614], [-5.311, 20.268, 24.614], [-10.73, 14.213, 24.614], [-1.806, 19.312, 24.614], [-7.224, 13.257, 24.614], [-8.977, 13.735, 26.394], [-10.252, 15.966, 26.394], [-4.196, 10.547, 26.394], [-5.471, 12.778, 26.394], [-6.746, 15.01, 26.394], [-8.021, 17.241, 26.394], [-9.296, 19.472, 26.394], [-3.24, 14.053, 26.394], [-4.515, 16.284, 26.394], [-5.79, 18.516, 26.394], [-7.064, 20.747, 26.394], [-2.284, 17.559, 26.394], [-3.558, 19.79, 26.394]]}, "run_times": ["search of a film's placings with PET-MAD (112 atoms): 51 s on 16 vCPUs (AMD EPYC).", "r²SCAN+rVV10 relaxation of a slab, 5 runs (52 to 112 atoms): 33 to 387 s each on 16 vCPUs (AMD EPYC).", "r²SCAN+rVV10 levels of a slab (112 atoms): 131 s on 16 vCPUs (AMD EPYC)."]}